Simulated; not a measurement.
{"material": "amorphous Be₀.₉Mg₀.₁O₁ on 4H-SiC", "family": "amorphous insulators on GaN and silicon carbide", "design": {"channel": "4H-SiC", "host": "Be", "guest": "Mg", "share": 0.1, "nitrogen": 0}, "what": "one periodic stack of amorphous Be₀.₉Mg₀.₁O₁ and 4H-SiC(0001), with two interfaces", "formula": "Be63Mg7C120H24O82Si120", "method": "Quenched from the melt with the learned potential PET-MAD, and partly relaxed in r²SCAN with the channel's inner planes held. The barriers use this stack's line-up, HSE06 edges for the channel, and dielectric-dependent PBE0 edges for the vibrating glass. The channel is two mirrored halves, whose backs are capped with hydrogen and face each other across a gap.", "check_against_measurements": {"summary": "Barriers for holes were compared with 18 photoemission values from three groups, mostly of simple oxides on GaN. A change of insulator within one group's values was 0.63 eV off, against 1.03 eV for predicting no change, but among the metal oxides alone it was hardly better than predicting no change. Barriers for electrons failed the same check (1.6 eV off, no better than no change), and oxynitrides, the interface's own dipole and the other properties are unchecked.", "properties": {"barrier for holes": {"bar": "missed, with an error in a change of 0.63 eV, where 0.5 was allowed and predicting no change gives 1.03", "least_change_taken_as_resolved": "0.65 eV"}}, "failed": {"barrier for electrons": "an error in a change of 1.63 eV, against a bar of 0.50 and 1.60 for predicting no change"}}, "known_limit": "Against 12 measured cases on GaN and SiC, ten of this method's conduction edges were within about 0.8 eV, as often high as low. MgO's was about 3 eV too low, and that of an oxide of Al and Ti 1.5 eV too high. So a change in the barrier for electrons between insulators was no better than predicting none.", "caveats": ["By our own rule, a cell is partly crystallised if its cations' strongest Bragg peak is over half a perfect crystal's. Glassy ones have 0.15 to 0.4 of it, and some lie between.", "The hybrid's gaps of these glasses can miss those of real films by about 2 eV either way. Silica's is 9.9 eV against a measured 8.9 (Afanas'ev and Stesmans, 2000), and MgO's barriers on GaN are 2.3 eV for holes and 0.1 for electrons, against a measured 1.2 and 2.8 (Supardan and colleagues, 2019)."], "quench_ps": 14.4, "partly_crystallised": false, "strongest_bragg_peak_of_the_cations": 0.235, "barriers_ev": {"electrons": 3.294, "holes": 1.486}, "r2scan_gap_at_one_k_point_ev": 1.073, "largest_force_left_ev_angstrom": 0.167, "structure_from_learned_potential": {"lattice_angstrom": [[9.228, 5.328, 0.0], [-9.228, 5.328, 0.0], [0.0, 0.0, 45.865]], "sites_fractional": [["Si", 0.0032, 0.5057, 0.597], ["Si", 0.1675, 0.8306, 0.5979], ["Si", 0.9955, 0.0017, 0.5994], ["Si", 0.1619, 0.3359, 0.5967], ["Si", 0.3397, 0.6746, 0.5975], ["Si", 0.3267, 0.164, 0.6016], ["Si", 0.4988, 0.502, 0.5972], ["Si", 0.6703, 0.8414, 0.5973], ["Si", 0.5024, 0.0031, 0.5963], ["Si", 0.6601, 0.3295, 0.5977], ["Si", 0.8284, 0.663, 0.5971], ["Si", 0.832, 0.1736, 0.597], ["C", 0.1699, 0.6683, 0.5833], ["C", 0.3322, 0.0019, 0.5853], ["C", 0.1644, 0.1673, 0.5854], ["C", 0.3329, 0.5029, 0.5846], ["C", 0.503, 0.8374, 0.5828], ["C", 0.4945, 0.3321, 0.5852], ["C", 0.6656, 0.6698, 0.584], ["C", 0.8348, 0.0062, 0.5839], ["C", 0.6652, 0.1693, 0.5826], ["C", 0.831, 0.498, 0.5844], ["C", 0.9982, 0.8333, 0.5855], ["C", 0.9982, 0.3374, 0.583], ["Si", 0.1675, 0.667, 0.5424], ["Si", 0.333, 0.0008, 0.5433], ["Si", 0.1664, 0.1664, 0.5434], ["Si", 0.3333, 0.5005, 0.5428], ["Si", 0.5005, 0.834, 0.5422], ["Si", 0.4983, 0.3322, 0.5432], ["Si", 0.6664, 0.6673, 0.5426], ["Si", 0.8338, 0.0013, 0.5426], ["Si", 0.6665, 0.1671, 0.5421], ["Si", 0.8328, 0.4992, 0.5427], ["Si", 0.9995, 0.8334, 0.5433], ["Si", 0.9993, 0.3339, 0.5422], ["C", 0.1667, 0.5, 0.529], ["C", 0.3333, 0.8333, 0.529], ["C", 0.1667, 1.0, 0.529], ["C", 0.3333, 0.3333, 0.529], ["C", 0.5, 0.6667, 0.529], ["C", 0.5, 0.1667, 0.529], ["C", 0.6667, 0.5, 0.529], ["C", 0.8333, 0.8333, 0.529], ["C", 0.6667, 1.0, 0.529], ["C", 0.8333, 0.3333, 0.529], ["C", 0.0, 0.6667, 0.529], ["C", 0.0, 0.1667, 0.529], ["Si", 0.1667, 0.5, 0.4877], ["Si", 0.3333, 0.8333, 0.4877], ["Si", 0.1667, 1.0, 0.4877], ["Si", 0.3333, 0.3333, 0.4877], ["Si", 0.5, 0.6667, 0.4877], ["Si", 0.5, 0.1667, 0.4877], ["Si", 0.6667, 0.5, 0.4877], ["Si", 0.8333, 0.8333, 0.4877], ["Si", 0.6667, 1.0, 0.4877], ["Si", 0.8333, 0.3333, 0.4877], ["Si", 0.0, 0.6667, 0.4877], ["Si", 0.0, 0.1667, 0.4877], ["C", 0.1667, 0.6667, 0.474], ["C", 0.3333, 0.0, 0.474], ["C", 0.1667, 0.1667, 0.474], ["C", 0.3333, 0.5, 0.474], ["C", 0.5, 0.8333, 0.474], ["C", 0.5, 0.3333, 0.474], ["C", 0.6667, 0.6667, 0.474], ["C", 0.8333, 0.0, 0.474], ["C", 0.6667, 0.1667, 0.474], ["C", 0.8333, 0.5, 0.474], ["C", 0.0, 0.8333, 0.474], ["C", 0.0, 0.3333, 0.474], ["Si", 0.1667, 0.6667, 0.4328], ["Si", 0.3333, 0.0, 0.4328], ["Si", 0.1667, 0.1667, 0.4328], ["Si", 0.3333, 0.5, 0.4328], ["Si", 0.5, 0.8333, 0.4328], ["Si", 0.5, 0.3333, 0.4328], ["Si", 0.6667, 0.6667, 0.4328], ["Si", 0.8333, 0.0, 0.4328], ["Si", 0.6667, 0.1667, 0.4328], ["Si", 0.8333, 0.5, 0.4328], ["Si", 0.0, 0.8333, 0.4328], ["Si", 0.0, 0.3333, 0.4328], ["C", 1.0, 0.5, 0.4192], ["C", 0.1667, 0.8333, 0.4192], ["C", 0.0, 0.0, 0.4192], ["C", 0.1667, 0.3333, 0.4192], ["C", 0.3333, 0.6667, 0.4192], ["C", 0.3333, 0.1667, 0.4192], ["C", 0.5, 0.5, 0.4192], ["C", 0.6667, 0.8333, 0.4192], ["C", 0.5, 1.0, 0.4192], ["C", 0.6667, 0.3333, 0.4192], ["C", 0.8333, 0.6667, 0.4192], ["C", 0.8333, 0.1667, 0.4192], ["Si", 1.0, 0.5, 0.3779], ["Si", 0.1667, 0.8333, 0.3779], ["Si", 0.0, 0.0, 0.3779], ["Si", 0.1667, 0.3333, 0.3779], ["Si", 0.3333, 0.6667, 0.3779], ["Si", 0.3333, 0.1667, 0.3779], ["Si", 0.5, 0.5, 0.3779], ["Si", 0.6667, 0.8333, 0.3779], ["Si", 0.5, 1.0, 0.3779], ["Si", 0.6667, 0.3333, 0.3779], ["Si", 0.8333, 0.6667, 0.3779], ["Si", 0.8333, 0.1667, 0.3779], ["C", 0.1667, 0.6667, 0.3642], ["C", 0.3333, 0.0, 0.3642], ["C", 0.1667, 0.1667, 0.3642], ["C", 0.3333, 0.5, 0.3642], ["C", 0.5, 0.8333, 0.3642], ["C", 0.5, 0.3333, 0.3642], ["C", 0.6667, 0.6667, 0.3642], ["C", 0.8333, 0.0, 0.3642], ["C", 0.6667, 0.1667, 0.3642], ["C", 0.8333, 0.5, 0.3642], ["C", 0.0, 0.8333, 0.3642], ["C", 0.0, 0.3333, 0.3642], ["H", 0.1667, 0.6667, 0.3408], ["H", 0.3333, 0.0, 0.3408], ["H", 0.1667, 0.1667, 0.3408], ["H", 0.3333, 0.5, 0.3408], ["H", 0.5, 0.8333, 0.3408], ["H", 0.5, 0.3333, 0.3408], ["H", 0.6667, 0.6667, 0.3408], ["H", 0.8333, 0.0, 0.3408], ["H", 0.6667, 0.1667, 0.3408], ["H", 0.8333, 0.5, 0.3408], ["H", 0.0, 0.8333, 0.3408], ["H", 0.0, 0.3333, 0.3408], ["Si", 0.9996, 0.4992, 0.0002], ["Si", 0.1676, 0.8346, 0.0073], ["Si", 0.9996, 0.0033, 0.9999], ["Si", 0.1675, 0.3307, 0.0008], ["Si", 0.3428, 0.6697, 0.9989], ["Si", 0.3357, 0.1696, 0.0007], ["Si", 0.4935, 0.4957, 0.9995], ["Si", 0.6718, 0.8364, 0.9996], ["Si", 0.5034, 0.0073, 0.9994], ["Si", 0.6731, 0.3438, 0.9994], ["Si", 0.8299, 0.6655, 0.0006], ["Si", 0.8406, 0.1721, 0.0003], ["C", 0.1715, 0.6685, 0.012], ["C", 0.335, 0.0023, 0.0138], ["C", 0.1678, 0.1648, 0.0144], ["C", 0.3319, 0.5007, 0.014], ["C", 0.5044, 0.8395, 0.0127], ["C", 0.502, 0.3352, 0.0139], ["C", 0.6628, 0.6653, 0.0133], ["C", 0.8348, 0.0027, 0.0142], ["C", 0.6709, 0.1728, 0.0124], ["C", 0.8375, 0.5054, 0.0148], ["C", 0.9995, 0.8348, 0.013], ["C", 0.0042, 0.3361, 0.0147], ["Si", 0.1675, 0.6659, 0.0552], ["Si", 0.3342, 0.0011, 0.0558], ["Si", 0.1667, 0.1667, 0.0552], ["Si", 0.3331, 0.5001, 0.0549], ["Si", 0.5015, 0.8347, 0.0544], ["Si", 0.5007, 0.3344, 0.0549], ["Si", 0.6652, 0.6657, 0.0547], ["Si", 0.8334, 0.0008, 0.055], ["Si", 0.6678, 0.1678, 0.0544], ["Si", 0.8333, 0.5004, 0.0552], ["Si", 0.9992, 0.8337, 0.0556], ["Si", 0.0006, 0.3335, 0.0552], ["C", 0.1667, 0.5, 0.0685], ["C", 0.3333, 0.8333, 0.0685], ["C", 0.1667, 1.0, 0.0685], ["C", 0.3333, 0.3333, 0.0685], ["C", 0.5, 0.6667, 0.0685], ["C", 0.5, 0.1667, 0.0685], ["C", 0.6667, 0.5, 0.0685], ["C", 0.8333, 0.8333, 0.0685], ["C", 0.6667, 1.0, 0.0685], ["C", 0.8333, 0.3333, 0.0685], ["C", 0.0, 0.6667, 0.0685], ["C", 0.0, 0.1667, 0.0685], ["Si", 0.1667, 0.5, 0.1098], ["Si", 0.3333, 0.8333, 0.1098], ["Si", 0.1667, 1.0, 0.1098], ["Si", 0.3333, 0.3333, 0.1098], ["Si", 0.5, 0.6667, 0.1098], ["Si", 0.5, 0.1667, 0.1098], ["Si", 0.6667, 0.5, 0.1098], ["Si", 0.8333, 0.8333, 0.1098], ["Si", 0.6667, 1.0, 0.1098], ["Si", 0.8333, 0.3333, 0.1098], ["Si", 0.0, 0.6667, 0.1098], ["Si", 0.0, 0.1667, 0.1098], ["C", 0.1667, 0.6667, 0.1235], ["C", 0.3333, 0.0, 0.1235], ["C", 0.1667, 0.1667, 0.1235], ["C", 0.3333, 0.5, 0.1235], ["C", 0.5, 0.8333, 0.1235], ["C", 0.5, 0.3333, 0.1235], ["C", 0.6667, 0.6667, 0.1235], ["C", 0.8333, 0.0, 0.1235], ["C", 0.6667, 0.1667, 0.1235], ["C", 0.8333, 0.5, 0.1235], ["C", 0.0, 0.8333, 0.1235], ["C", 0.0, 0.3333, 0.1235], ["Si", 0.1667, 0.6667, 0.1647], ["Si", 0.3333, 0.0, 0.1647], ["Si", 0.1667, 0.1667, 0.1647], ["Si", 0.3333, 0.5, 0.1647], ["Si", 0.5, 0.8333, 0.1647], ["Si", 0.5, 0.3333, 0.1647], ["Si", 0.6667, 0.6667, 0.1647], ["Si", 0.8333, 0.0, 0.1647], ["Si", 0.6667, 0.1667, 0.1647], ["Si", 0.8333, 0.5, 0.1647], ["Si", 0.0, 0.8333, 0.1647], ["Si", 0.0, 0.3333, 0.1647], ["C", 1.0, 0.5, 0.1783], ["C", 0.1667, 0.8333, 0.1783], ["C", 0.0, 0.0, 0.1783], ["C", 0.1667, 0.3333, 0.1783], ["C", 0.3333, 0.6667, 0.1783], ["C", 0.3333, 0.1667, 0.1783], ["C", 0.5, 0.5, 0.1783], ["C", 0.6667, 0.8333, 0.1783], ["C", 0.5, 1.0, 0.1783], ["C", 0.6667, 0.3333, 0.1783], ["C", 0.8333, 0.6667, 0.1783], ["C", 0.8333, 0.1667, 0.1783], ["Si", 1.0, 0.5, 0.2196], ["Si", 0.1667, 0.8333, 0.2196], ["Si", 0.0, 0.0, 0.2196], ["Si", 0.1667, 0.3333, 0.2196], ["Si", 0.3333, 0.6667, 0.2196], ["Si", 0.3333, 0.1667, 0.2196], ["Si", 0.5, 0.5, 0.2196], ["Si", 0.6667, 0.8333, 0.2196], ["Si", 0.5, 1.0, 0.2196], ["Si", 0.6667, 0.3333, 0.2196], ["Si", 0.8333, 0.6667, 0.2196], ["Si", 0.8333, 0.1667, 0.2196], ["C", 0.1667, 0.6667, 0.2333], ["C", 0.3333, 0.0, 0.2333], ["C", 0.1667, 0.1667, 0.2333], ["C", 0.3333, 0.5, 0.2333], ["C", 0.5, 0.8333, 0.2333], ["C", 0.5, 0.3333, 0.2333], ["C", 0.6667, 0.6667, 0.2333], ["C", 0.8333, 0.0, 0.2333], ["C", 0.6667, 0.1667, 0.2333], ["C", 0.8333, 0.5, 0.2333], ["C", 0.0, 0.8333, 0.2333], ["C", 0.0, 0.3333, 0.2333], ["H", 0.1667, 0.6667, 0.2567], ["H", 0.3333, 0.0, 0.2567], ["H", 0.1667, 0.1667, 0.2567], ["H", 0.3333, 0.5, 0.2567], ["H", 0.5, 0.8333, 0.2567], ["H", 0.5, 0.3333, 0.2567], ["H", 0.6667, 0.6667, 0.2567], ["H", 0.8333, 0.0, 0.2567], ["H", 0.6667, 0.1667, 0.2567], ["H", 0.8333, 0.5, 0.2567], ["H", 0.0, 0.8333, 0.2567], ["H", 0.0, 0.3333, 0.2567], ["Be", 0.0976, 0.6674, 0.6553], ["Be", 0.1025, 0.8597, 0.7484], ["Be", 0.5236, 0.9085, 0.7398], ["Be", 0.0459, 0.0507, 0.8402], ["O", 0.7814, 0.0804, 0.8886], ["Be", 0.3318, 0.4507, 0.7027], ["O", 0.2138, 0.4623, 0.7214], ["Be", 0.8892, 0.2086, 0.9059], ["Be", 0.4638, 0.7075, 0.8918], ["Be", 0.2464, 0.7671, 0.7076], ["Be", 0.0661, 0.0202, 0.7169], ["O", 0.9893, 0.4882, 0.9656], ["O", 0.0038, 0.7139, 0.6747], ["O", 0.6842, 0.8379, 0.9639], ["O", 0.8656, 0.5318, 0.7651], ["O", 0.2973, 0.3426, 0.6751], ["O", 0.6404, 0.3034, 0.6335], ["O", 0.4163, 0.5955, 0.6813], ["Be", 0.9672, 0.8481, 0.8008], ["Be", 0.3308, 0.5371, 0.8443], ["O", 0.8744, 0.4507, 0.8661], ["Be", 0.4986, 0.7383, 0.7012], ["Be", 0.4555, 0.1324, 0.9454], ["Be", 0.8252, 0.8249, 0.9489], ["O", 0.1236, 0.2483, 0.8218], ["O", 0.4873, 0.1805, 0.9155], ["Be", 0.9072, 0.3754, 0.84], ["Be", 0.4136, 0.5735, 0.9456], ["O", 0.119, 0.7483, 0.7298], ["Be", 0.9662, 0.2113, 0.8101], ["Be", 0.679, 0.1903, 0.7159], ["Be", 0.8129, 0.6763, 0.8997], ["Be", 0.8484, 0.4901, 0.7988], ["O", 0.6621, 0.9337, 0.7558], ["Be", 0.4635, 0.959, 0.6926], ["Mg", 0.9102, 0.9907, 0.8934], ["O", 0.6281, 0.7364, 0.7176], ["Be", 0.8405, 0.6727, 0.7562], ["O", 0.62, 0.955, 0.8486], ["Be", 0.653, 0.5241, 0.6485], ["O", 0.9236, 0.1348, 0.781], ["Be", 0.9736, 0.6575, 0.7075], ["O", 0.5182, 0.8608, 0.9036], ["Be", 0.6174, 0.9718, 0.8818], ["O", 0.4548, 0.4714, 0.9641], ["Be", 0.9004, 0.3446, 0.9494], ["Be", 0.7751, 0.5223, 0.9474], ["Be", 0.2719, 0.3333, 0.8042], ["O", 0.305, 0.9207, 0.6913], ["O", 0.5577, 0.7412, 0.8075], ["O", 0.5011, 0.8516, 0.6775], ["O", 0.821, 0.1941, 0.6324], ["O", 0.9058, 0.9755, 0.728], ["O", 0.3735, 0.7044, 0.6327], ["O", 0.9789, 0.999, 0.6351], ["Be", 0.3823, 0.4445, 0.8925], ["O", 0.1212, 0.1361, 0.8711], ["O", 0.8227, 0.6734, 0.9651], ["Be", 0.8126, 0.4461, 0.7348], ["Be", 0.6615, 0.165, 0.6432], ["O", 0.6619, 0.3293, 0.7262], ["O", 0.1507, 0.078, 0.6877], ["O", 0.4574, 0.2294, 0.6887], ["O", 0.8738, 0.1928, 0.9648], ["O", 0.2677, 0.5793, 0.8167], ["O", 0.877, 0.9604, 0.8516], ["Be", 0.4028, 0.481, 0.6591], ["Be", 0.1338, 0.5482, 0.7994], ["O", 0.0244, 0.5193, 0.6332], ["Be", 0.4482, 0.2798, 0.9007], ["Be", 0.8457, 0.2078, 0.6703], ["O", 0.9639, 0.4988, 0.7184], ["O", 0.5256, 0.0388, 0.723], ["O", 0.8788, 0.3357, 0.9171], ["O", 0.9751, 0.4741, 0.8124], ["Be", 0.789, 0.0625, 0.8511], ["O", 0.0826, 0.9886, 0.8136], ["O", 0.9825, 0.8053, 0.7703], ["O", 0.8073, 0.672, 0.8655], ["O", 0.8108, 0.798, 0.6739], ["Be", 0.5323, 0.8653, 0.644], ["O", 0.3722, 0.6752, 0.9638], ["Be", 0.1597, 0.2204, 0.9007], ["O", 0.348, 0.1758, 0.9651], ["Be", 0.8248, 0.7985, 0.8453], ["O", 0.1675, 0.2988, 0.9655], ["O", 0.4278, 0.5829, 0.9135], ["O", 0.8013, 0.6325, 0.6325], ["O", 0.3875, 0.7582, 0.727], ["Be", 0.847, 0.4382, 0.8989], ["O", 0.4624, 0.4437, 0.7259], ["O", 0.6919, 0.3732, 0.9647], ["O", 0.9794, 1.0, 0.9645], ["O", 0.3053, 0.1456, 0.6374], ["Be", 0.822, 0.544, 0.8505], ["O", 0.5089, 0.5039, 0.6336], ["O", 0.6914, 0.2025, 0.6776], ["O", 0.0136, 0.1755, 0.9179], ["O", 0.4044, 0.4586, 0.8192], ["Be", 0.759, 0.7265, 0.7032], ["O", 0.157, 0.5823, 0.7665], ["Be", 0.1679, 0.2796, 0.854], ["O", 0.8399, 0.6648, 0.7211], ["O", 0.8384, 0.815, 0.916], ["O", 0.2665, 0.2842, 0.773], ["Be", 0.3185, 0.3027, 0.9504], ["Mg", 0.5682, 0.4787, 0.8404], ["O", 0.1936, 0.6416, 0.6804], ["Be", 0.6152, 0.3047, 0.6709], ["Be", 0.3426, 0.6802, 0.6667], ["Be", 0.0809, 0.4606, 0.7028], ["Be", 0.5521, 0.6086, 0.7436], ["Be", 0.2837, 0.5938, 0.746], ["Be", 0.3481, 0.4079, 0.7526], ["Be", 0.8541, 0.0699, 0.7107], ["Mg", 0.3558, 0.0832, 0.7189], ["Be", 0.8228, 0.9291, 0.6559], ["Be", 0.0103, 0.1631, 0.9518], ["O", 0.8567, 0.0666, 0.6771], ["O", 0.6536, 0.469, 0.6786], ["Be", 0.0549, 0.4054, 0.6472], ["Be", 0.7329, 0.8463, 0.7432], ["O", 0.4619, 0.6752, 0.8595], ["O", 0.4959, 0.403, 0.8788], ["O", 0.7372, 0.4806, 0.8219], ["O", 0.1734, 0.0221, 0.7412], ["O", 0.3074, 0.293, 0.9166], ["Be", 0.3229, 0.2125, 0.6714], ["Mg", 0.0919, 0.0956, 0.7754], ["Mg", 0.1746, 0.9404, 0.663], ["Be", 0.561, 0.3817, 0.7085], ["O", 0.6743, 0.8621, 0.6331], ["O", 0.8778, 0.2179, 0.8365], ["Mg", 0.0787, 0.1878, 0.6639], ["Mg", 0.5282, 0.869, 0.944], ["Be", 0.8787, 0.7181, 0.6606], ["O", 0.807, 0.5425, 0.9151], ["O", 0.1679, 0.8101, 0.6329], ["O", 0.0062, 0.34, 0.6774], ["O", 0.1427, 0.3435, 0.6319], ["Be", 0.5419, 0.7998, 0.837], ["Be", 0.6875, 0.7412, 0.7949], ["Be", 0.4104, 0.5997, 0.7991], ["O", 0.7008, 0.6958, 0.7633], ["Be", 0.8039, 0.0912, 0.758], ["O", 0.4075, 0.5709, 0.7635], ["O", 0.8106, 0.1676, 0.7278], ["O", 0.8146, 0.765, 0.8135], ["Be", 0.0397, 0.5892, 0.7489], ["O", 0.4913, 0.0167, 0.9638], ["O", 0.5299, 0.0091, 0.6321], ["O", 0.2506, 0.4179, 0.8704]]}, "structure_after_r2scan": {"lattice_angstrom": [[9.228, 5.328, 0.0], [-9.228, 5.328, 0.0], [0.0, 0.0, 45.865]], "sites_fractional": [["Si", 0.0021, 0.5019, 0.5969], ["Si", 0.1659, 0.8267, 0.5977], ["Si", 0.9948, 0.9981, 0.5992], ["Si", 0.1612, 0.3325, 0.5966], ["Si", 0.3383, 0.6709, 0.5973], ["Si", 0.3267, 0.1609, 0.6007], ["Si", 0.4985, 0.499, 0.597], ["Si", 0.6695, 0.8377, 0.5971], ["Si", 0.5013, 0.9992, 0.5962], ["Si", 0.6601, 0.3261, 0.5974], ["Si", 0.8282, 0.6608, 0.5969], ["Si", 0.8317, 0.1697, 0.5967], ["C", 0.1688, 0.6651, 0.5831], ["C", 0.3316, 0.9982, 0.585], ["C", 0.1637, 0.1647, 0.5851], ["C", 0.3322, 0.4997, 0.5845], ["C", 0.5019, 0.8339, 0.5827], ["C", 0.4951, 0.33, 0.5848], ["C", 0.6651, 0.667, 0.5838], ["C", 0.834, 0.0028, 0.5836], ["C", 0.6648, 0.1657, 0.5824], ["C", 0.8308, 0.4957, 0.5843], ["C", 0.9978, 0.8307, 0.5852], ["C", 0.9975, 0.3343, 0.5828], ["Si", 0.1674, 0.6663, 0.5424], ["Si", 0.333, 1.0, 0.5433], ["Si", 0.1661, 0.1659, 0.5434], ["Si", 0.3331, 0.5, 0.5429], ["Si", 0.5004, 0.8335, 0.5422], ["Si", 0.4984, 0.332, 0.5432], ["Si", 0.6663, 0.6669, 0.5426], ["Si", 0.8337, 0.0008, 0.5427], ["Si", 0.6664, 0.1665, 0.5421], ["Si", 0.8328, 0.4987, 0.5428], ["Si", 0.9995, 0.833, 0.5433], ["Si", 0.9992, 0.3333, 0.5423], ["C", 0.1667, 0.5, 0.529], ["C", 0.3333, 0.8333, 0.529], ["C", 0.1667, 1.0, 0.529], ["C", 0.3333, 0.3333, 0.529], ["C", 0.5, 0.6667, 0.529], ["C", 0.5, 0.1667, 0.529], ["C", 0.6667, 0.5, 0.529], ["C", 0.8333, 0.8333, 0.529], ["C", 0.6667, 1.0, 0.529], ["C", 0.8333, 0.3333, 0.529], ["C", 0.0, 0.6667, 0.529], ["C", 0.0, 0.1667, 0.529], ["Si", 0.1667, 0.5, 0.4877], ["Si", 0.3333, 0.8333, 0.4877], ["Si", 0.1667, 1.0, 0.4877], ["Si", 0.3333, 0.3333, 0.4877], ["Si", 0.5, 0.6667, 0.4877], ["Si", 0.5, 0.1667, 0.4877], ["Si", 0.6667, 0.5, 0.4877], ["Si", 0.8333, 0.8333, 0.4877], ["Si", 0.6667, 1.0, 0.4877], ["Si", 0.8333, 0.3333, 0.4877], ["Si", 0.0, 0.6667, 0.4877], ["Si", 0.0, 0.1667, 0.4877], ["C", 0.1667, 0.6667, 0.474], ["C", 0.3333, 0.0, 0.474], ["C", 0.1667, 0.1667, 0.474], ["C", 0.3333, 0.5, 0.474], ["C", 0.5, 0.8333, 0.474], ["C", 0.5, 0.3333, 0.474], ["C", 0.6667, 0.6667, 0.474], ["C", 0.8333, 0.0, 0.474], ["C", 0.6667, 0.1667, 0.474], ["C", 0.8333, 0.5, 0.474], ["C", 0.0, 0.8333, 0.474], ["C", 0.0, 0.3333, 0.474], ["Si", 0.1667, 0.6667, 0.4328], ["Si", 0.3333, 0.0, 0.4328], ["Si", 0.1667, 0.1667, 0.4328], ["Si", 0.3333, 0.5, 0.4328], ["Si", 0.5, 0.8333, 0.4328], ["Si", 0.5, 0.3333, 0.4328], ["Si", 0.6667, 0.6667, 0.4328], ["Si", 0.8333, 0.0, 0.4328], ["Si", 0.6667, 0.1667, 0.4328], ["Si", 0.8333, 0.5, 0.4328], ["Si", 0.0, 0.8333, 0.4328], ["Si", 0.0, 0.3333, 0.4328], ["C", 1.0, 0.5, 0.4192], ["C", 0.1667, 0.8333, 0.4192], ["C", 0.0, 0.0, 0.4192], ["C", 0.1667, 0.3333, 0.4192], ["C", 0.3333, 0.6667, 0.4192], ["C", 0.3333, 0.1667, 0.4192], ["C", 0.5, 0.5, 0.4192], ["C", 0.6667, 0.8333, 0.4192], ["C", 0.5, 1.0, 0.4192], ["C", 0.6667, 0.3333, 0.4192], ["C", 0.8333, 0.6667, 0.4192], ["C", 0.8333, 0.1667, 0.4192], ["Si", 1.0, 0.5, 0.3779], ["Si", 0.1667, 0.8333, 0.3779], ["Si", 0.0, 0.0, 0.3779], ["Si", 0.1667, 0.3333, 0.3779], ["Si", 0.3333, 0.6667, 0.3779], ["Si", 0.3333, 0.1667, 0.3779], ["Si", 0.5, 0.5, 0.3779], ["Si", 0.6667, 0.8333, 0.3779], ["Si", 0.5, 1.0, 0.3779], ["Si", 0.6667, 0.3333, 0.3779], ["Si", 0.8333, 0.6667, 0.3779], ["Si", 0.8333, 0.1667, 0.3779], ["C", 0.1667, 0.6667, 0.3642], ["C", 0.3333, 0.0, 0.3642], ["C", 0.1667, 0.1667, 0.3642], ["C", 0.3333, 0.5, 0.3642], ["C", 0.5, 0.8333, 0.3642], ["C", 0.5, 0.3333, 0.3642], ["C", 0.6667, 0.6667, 0.3642], ["C", 0.8333, 0.0, 0.3642], ["C", 0.6667, 0.1667, 0.3642], ["C", 0.8333, 0.5, 0.3642], ["C", 0.0, 0.8333, 0.3642], ["C", 0.0, 0.3333, 0.3642], ["H", 0.1667, 0.6667, 0.3408], ["H", 0.3333, 0.0, 0.3408], ["H", 0.1667, 0.1667, 0.3408], ["H", 0.3333, 0.5, 0.3408], ["H", 0.5, 0.8333, 0.3408], ["H", 0.5, 0.3333, 0.3408], ["H", 0.6667, 0.6667, 0.3408], ["H", 0.8333, 0.0, 0.3408], ["H", 0.6667, 0.1667, 0.3408], ["H", 0.8333, 0.5, 0.3408], ["H", 0.0, 0.8333, 0.3408], ["H", 0.0, 0.3333, 0.3408], ["Si", 0.9983, 0.4963, 0.9996], ["Si", 0.1672, 0.8329, 0.0069], ["Si", 0.9993, 0.0007, 0.9998], ["Si", 0.1667, 0.3283, 0.0003], ["Si", 0.3421, 0.6676, 0.9984], ["Si", 0.3353, 0.1677, 0.0006], ["Si", 0.493, 0.4939, 0.999], ["Si", 0.672, 0.8345, 0.9991], ["Si", 0.5026, 0.0056, 0.9992], ["Si", 0.6719, 0.3418, 0.999], ["Si", 0.83, 0.6635, 0.0003], ["Si", 0.8398, 0.1695, 0.9999], ["C", 0.1705, 0.6662, 0.0117], ["C", 0.3345, 0.0005, 0.0139], ["C", 0.1675, 0.1632, 0.0143], ["C", 0.3313, 0.4988, 0.0137], ["C", 0.5041, 0.8377, 0.0124], ["C", 0.5015, 0.3337, 0.0138], ["C", 0.6629, 0.6636, 0.0131], ["C", 0.8344, 0.0007, 0.0141], ["C", 0.6704, 0.171, 0.0122], ["C", 0.837, 0.5033, 0.0145], ["C", 0.9991, 0.8327, 0.0132], ["C", 0.0037, 0.3342, 0.0144], ["Si", 0.1673, 0.6657, 0.055], ["Si", 0.3339, 0.0007, 0.0557], ["Si", 0.1665, 0.1663, 0.055], ["Si", 0.333, 0.4997, 0.0546], ["Si", 0.5016, 0.8343, 0.0542], ["Si", 0.5006, 0.3342, 0.0546], ["Si", 0.6649, 0.6651, 0.0544], ["Si", 0.8333, 0.0006, 0.0548], ["Si", 0.6679, 0.1675, 0.0541], ["Si", 0.8332, 0.4999, 0.0549], ["Si", 0.9993, 0.8334, 0.0555], ["Si", 0.0004, 0.3332, 0.0549], ["C", 0.1667, 0.5, 0.0685], ["C", 0.3333, 0.8333, 0.0685], ["C", 0.1667, 1.0, 0.0685], ["C", 0.3333, 0.3333, 0.0685], ["C", 0.5, 0.6667, 0.0685], ["C", 0.5, 0.1667, 0.0685], ["C", 0.6667, 0.5, 0.0685], ["C", 0.8333, 0.8333, 0.0685], ["C", 0.6667, 1.0, 0.0685], ["C", 0.8333, 0.3333, 0.0685], ["C", 0.0, 0.6667, 0.0685], ["C", 0.0, 0.1667, 0.0685], ["Si", 0.1667, 0.5, 0.1098], ["Si", 0.3333, 0.8333, 0.1098], ["Si", 0.1667, 1.0, 0.1098], ["Si", 0.3333, 0.3333, 0.1098], ["Si", 0.5, 0.6667, 0.1098], ["Si", 0.5, 0.1667, 0.1098], ["Si", 0.6667, 0.5, 0.1098], ["Si", 0.8333, 0.8333, 0.1098], ["Si", 0.6667, 1.0, 0.1098], ["Si", 0.8333, 0.3333, 0.1098], ["Si", 0.0, 0.6667, 0.1098], ["Si", 0.0, 0.1667, 0.1098], ["C", 0.1667, 0.6667, 0.1235], ["C", 0.3333, 0.0, 0.1235], ["C", 0.1667, 0.1667, 0.1235], ["C", 0.3333, 0.5, 0.1235], ["C", 0.5, 0.8333, 0.1235], ["C", 0.5, 0.3333, 0.1235], ["C", 0.6667, 0.6667, 0.1235], ["C", 0.8333, 0.0, 0.1235], ["C", 0.6667, 0.1667, 0.1235], ["C", 0.8333, 0.5, 0.1235], ["C", 0.0, 0.8333, 0.1235], ["C", 0.0, 0.3333, 0.1235], ["Si", 0.1667, 0.6667, 0.1647], ["Si", 0.3333, 0.0, 0.1647], ["Si", 0.1667, 0.1667, 0.1647], ["Si", 0.3333, 0.5, 0.1647], ["Si", 0.5, 0.8333, 0.1647], ["Si", 0.5, 0.3333, 0.1647], ["Si", 0.6667, 0.6667, 0.1647], ["Si", 0.8333, 0.0, 0.1647], ["Si", 0.6667, 0.1667, 0.1647], ["Si", 0.8333, 0.5, 0.1647], ["Si", 0.0, 0.8333, 0.1647], ["Si", 0.0, 0.3333, 0.1647], ["C", 1.0, 0.5, 0.1783], ["C", 0.1667, 0.8333, 0.1783], ["C", 0.0, 0.0, 0.1783], ["C", 0.1667, 0.3333, 0.1783], ["C", 0.3333, 0.6667, 0.1783], ["C", 0.3333, 0.1667, 0.1783], ["C", 0.5, 0.5, 0.1783], ["C", 0.6667, 0.8333, 0.1783], ["C", 0.5, 1.0, 0.1783], ["C", 0.6667, 0.3333, 0.1783], ["C", 0.8333, 0.6667, 0.1783], ["C", 0.8333, 0.1667, 0.1783], ["Si", 1.0, 0.5, 0.2196], ["Si", 0.1667, 0.8333, 0.2196], ["Si", 0.0, 0.0, 0.2196], ["Si", 0.1667, 0.3333, 0.2196], ["Si", 0.3333, 0.6667, 0.2196], ["Si", 0.3333, 0.1667, 0.2196], ["Si", 0.5, 0.5, 0.2196], ["Si", 0.6667, 0.8333, 0.2196], ["Si", 0.5, 1.0, 0.2196], ["Si", 0.6667, 0.3333, 0.2196], ["Si", 0.8333, 0.6667, 0.2196], ["Si", 0.8333, 0.1667, 0.2196], ["C", 0.1667, 0.6667, 0.2333], ["C", 0.3333, 0.0, 0.2333], ["C", 0.1667, 0.1667, 0.2333], ["C", 0.3333, 0.5, 0.2333], ["C", 0.5, 0.8333, 0.2333], ["C", 0.5, 0.3333, 0.2333], ["C", 0.6667, 0.6667, 0.2333], ["C", 0.8333, 0.0, 0.2333], ["C", 0.6667, 0.1667, 0.2333], ["C", 0.8333, 0.5, 0.2333], ["C", 0.0, 0.8333, 0.2333], ["C", 0.0, 0.3333, 0.2333], ["H", 0.1667, 0.6667, 0.2567], ["H", 0.3333, 0.0, 0.2567], ["H", 0.1667, 0.1667, 0.2567], ["H", 0.3333, 0.5, 0.2567], ["H", 0.5, 0.8333, 0.2567], ["H", 0.5, 0.3333, 0.2567], ["H", 0.6667, 0.6667, 0.2567], ["H", 0.8333, 0.0, 0.2567], ["H", 0.6667, 0.1667, 0.2567], ["H", 0.8333, 0.5, 0.2567], ["H", 0.0, 0.8333, 0.2567], ["H", 0.0, 0.3333, 0.2567], ["Be", 0.0929, 0.6583, 0.6553], ["Be", 0.0986, 0.855, 0.7467], ["Be", 0.5074, 0.897, 0.7401], ["Be", 0.0446, 0.0417, 0.8364], ["O", 0.7766, 0.0586, 0.8886], ["Be", 0.3362, 0.4378, 0.7026], ["O", 0.2065, 0.4396, 0.7221], ["Be", 0.8816, 0.1905, 0.9057], ["Be", 0.432, 0.6983, 0.8931], ["Be", 0.2379, 0.7574, 0.7069], ["Be", 0.0986, 0.0389, 0.7158], ["O", 0.9863, 0.4826, 0.9648], ["O", 0.999, 0.7036, 0.6749], ["O", 0.685, 0.8358, 0.9634], ["O", 0.8605, 0.5272, 0.7655], ["O", 0.2993, 0.3363, 0.674], ["O", 0.6403, 0.295, 0.6328], ["O", 0.4122, 0.5872, 0.6816], ["Be", 0.9642, 0.8366, 0.7987], ["Be", 0.2761, 0.5278, 0.8493], ["O", 0.8626, 0.4341, 0.8654], ["Be", 0.4973, 0.7293, 0.7011], ["Be", 0.4542, 0.1293, 0.9452], ["Be", 0.8279, 0.8208, 0.9484], ["O", 0.0979, 0.212, 0.8234], ["O", 0.4834, 0.1749, 0.9151], ["Be", 0.8883, 0.3525, 0.8396], ["Be", 0.4099, 0.5687, 0.9451], ["O", 0.1089, 0.7358, 0.7295], ["Be", 0.9417, 0.1798, 0.8112], ["Be", 0.6755, 0.1779, 0.7161], ["Be", 0.8226, 0.6718, 0.8995], ["Be", 0.838, 0.4759, 0.7987], ["O", 0.6316, 0.9079, 0.759], ["Be", 0.4612, 0.9501, 0.6919], ["Mg", 0.9192, 0.9811, 0.8917], ["O", 0.6251, 0.735, 0.7184], ["Be", 0.8278, 0.6613, 0.7554], ["O", 0.6157, 0.9207, 0.8489], ["Be", 0.6529, 0.5229, 0.6484], ["O", 0.8871, 0.0991, 0.7831], ["Be", 0.9649, 0.6469, 0.7076], ["O", 0.5067, 0.8529, 0.9044], ["Be", 0.6133, 0.9502, 0.8818], ["O", 0.4529, 0.4684, 0.9636], ["Be", 0.9033, 0.3376, 0.9485], ["Be", 0.7769, 0.5182, 0.9471], ["Be", 0.2324, 0.2813, 0.8009], ["O", 0.3032, 0.9114, 0.691], ["O", 0.5381, 0.674, 0.8143], ["O", 0.4994, 0.8429, 0.6775], ["O", 0.8211, 0.1881, 0.6321], ["O", 0.9586, 0.0225, 0.7272], ["O", 0.3725, 0.6983, 0.6326], ["O", 0.9768, 0.9927, 0.6348], ["Be", 0.3727, 0.434, 0.892], ["O", 0.1244, 0.1209, 0.872], ["O", 0.8244, 0.6702, 0.9647], ["Be", 0.806, 0.4342, 0.7354], ["Be", 0.6617, 0.1582, 0.6428], ["O", 0.658, 0.3168, 0.7261], ["O", 0.1654, 0.0778, 0.6854], ["O", 0.4612, 0.2217, 0.6866], ["O", 0.8732, 0.1872, 0.9645], ["O", 0.2416, 0.525, 0.8167], ["O", 0.8795, 0.9493, 0.8498], ["Be", 0.4013, 0.476, 0.6586], ["Be", 0.1171, 0.5179, 0.799], ["O", 0.0212, 0.5116, 0.6331], ["Be", 0.4404, 0.2718, 0.9007], ["Be", 0.8424, 0.1964, 0.6701], ["O", 0.9579, 0.4845, 0.7194], ["O", 0.5218, 0.0276, 0.7224], ["O", 0.8757, 0.3221, 0.9163], ["O", 0.9593, 0.4499, 0.8114], ["Be", 0.7819, 0.0374, 0.8508], ["O", 0.0812, 0.9752, 0.8106], ["O", 0.966, 0.8095, 0.7661], ["O", 0.8207, 0.6689, 0.8656], ["O", 0.8045, 0.7891, 0.6746], ["Be", 0.5308, 0.858, 0.644], ["O", 0.3718, 0.673, 0.9633], ["Be", 0.1566, 0.2103, 0.9007], ["O", 0.3465, 0.172, 0.9649], ["Be", 0.8306, 0.7871, 0.8444], ["O", 0.1655, 0.2951, 0.965], ["O", 0.4147, 0.5726, 0.9127], ["O", 0.801, 0.6312, 0.6323], ["O", 0.3766, 0.7466, 0.7276], ["Be", 0.8446, 0.4267, 0.8984], ["O", 0.4606, 0.4288, 0.7235], ["O", 0.6873, 0.3696, 0.9642], ["O", 0.9803, 0.9952, 0.9644], ["O", 0.3066, 0.1406, 0.636], ["Be", 0.81, 0.5302, 0.8506], ["O", 0.5091, 0.5011, 0.6334], ["O", 0.6914, 0.1939, 0.6773], ["O", 0.0104, 0.1648, 0.9176], ["O", 0.3828, 0.3876, 0.8115], ["Be", 0.7523, 0.722, 0.7045], ["O", 0.151, 0.5753, 0.7672], ["Be", 0.1624, 0.2589, 0.854], ["O", 0.8277, 0.6498, 0.7209], ["O", 0.8437, 0.8089, 0.9157], ["O", 0.1926, 0.2567, 0.769], ["Be", 0.3168, 0.2988, 0.9504], ["Mg", 0.5319, 0.4111, 0.8365], ["O", 0.1904, 0.6336, 0.68], ["Be", 0.6169, 0.2989, 0.6696], ["Be", 0.3391, 0.6718, 0.6666], ["Be", 0.0694, 0.4401, 0.7042], ["Be", 0.5154, 0.5437, 0.748], ["Be", 0.2871, 0.6048, 0.7484], ["Be", 0.2533, 0.3867, 0.7508], ["Be", 0.8665, 0.0716, 0.7115], ["Mg", 0.3673, 0.0829, 0.7184], ["Be", 0.8203, 0.9221, 0.6564], ["Be", 0.009, 0.1554, 0.9515], ["O", 0.855, 0.0584, 0.6773], ["O", 0.6582, 0.4624, 0.6774], ["Be", 0.0522, 0.3985, 0.6475], ["Be", 0.6563, 0.7852, 0.7499], ["O", 0.3973, 0.6701, 0.8609], ["O", 0.4823, 0.3894, 0.8773], ["O", 0.724, 0.4619, 0.8218], ["O", 0.1893, 0.0152, 0.7399], ["O", 0.3045, 0.2874, 0.9168], ["Be", 0.3243, 0.2046, 0.6701], ["Mg", 0.0416, 0.0553, 0.7683], ["Mg", 0.1777, 0.9326, 0.6626], ["Be", 0.5612, 0.3742, 0.7072], ["O", 0.6727, 0.856, 0.6329], ["O", 0.8564, 0.195, 0.837], ["Mg", 0.0784, 0.1791, 0.6635], ["Mg", 0.5301, 0.8687, 0.9443], ["Be", 0.8737, 0.7095, 0.6615], ["O", 0.8111, 0.5356, 0.915], ["O", 0.1629, 0.8018, 0.6325], ["O", 0.0027, 0.3305, 0.6776], ["O", 0.1403, 0.3379, 0.6318], ["Be", 0.5184, 0.7645, 0.8389], ["Be", 0.6707, 0.6899, 0.7988], ["Be", 0.3876, 0.5368, 0.802], ["O", 0.6678, 0.6542, 0.7653], ["Be", 0.7774, 0.0645, 0.7592], ["O", 0.3818, 0.5427, 0.7643], ["O", 0.7975, 0.1465, 0.7291], ["O", 0.8166, 0.7462, 0.8126], ["Be", 0.0331, 0.5816, 0.7492], ["O", 0.4903, 0.0143, 0.9636], ["O", 0.5297, 0.0026, 0.6319], ["O", 0.2313, 0.3981, 0.8711]]}, "definitions": "The barrier for holes is the channel's valence edge less the insulator's, and that for electrons is the insulator's conduction edge less the channel's. By our own rule, the glass's valence edge passes over one filled level for every 20 anions, which in oxides usually puts it 0.2 to 0.7 eV under the highest, and with nitrogen can put it further. Its conduction edge passes over up to as many empty levels that are spread over fewer than ten atoms.", "run_times": ["r²SCAN and HSE06 on the channel's crystal (8 atoms): 8 s on 16 vCPUs (Intel Xeon).", "melt, quench and vibrations of the glass with PET-MAD, 6 runs (150 atoms): 2,165 to 2,335 s each on 4 vCPUs (Intel Xeon).", "r²SCAN relaxation of the glass in the DFT code, 6 runs (150 atoms): 106 to 310 s each on 16 vCPUs (AMD EPYC, Intel Xeon).", "levels of the glass in the DFT code, once with HSE06 and twice with dielectric-dependent PBE0, 6 runs (150 atoms): 158 to 509 s each on 16 vCPUs (AMD EPYC, Intel Xeon).", "melt and quench of the insulator on the channel with PET-MAD, 10 runs (320 atoms): 1,686 to 2,667 s each on 16 vCPUs (AMD EPYC).", "r²SCAN relaxation of the stack in the DFT code, 10 runs (416 atoms): 156 to 467 s each on 16 vCPUs (AMD EPYC, Intel Xeon)."]}